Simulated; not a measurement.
{"formula": "Mg3Pd4Zn", "space_group": "I4/mmm", "property": "plasma frequency and Fermi velocity", "method": {"name": "r²SCAN", "program": "The DFT code and BoltzTraP2 26.3.1", "known_error": "In our tests on 28 metals, its plasma frequencies missed the measured ones by 13% in the median and were mostly too high, most of all in the magnets Fe and FeSn, at 1.7 and 2.6 times the measured."}, "notes": ["BoltzTraP2 interpolated the bands from 2616 irreducible k-points. The sums over the Fermi surface are at 300 K, without spin–orbit coupling. The plasma frequency is Drude's, unscreened. All electrons are taken to have one mean free path λ, which isn't calculated. Correlations that make electrons heavier are left out."], "structure": {"cell": {"a": 4.489, "c": 12.043}, "sites": [["Mg", "2a", 0, 0, 0], ["Mg", "4e", 0, 0, 0.2529], ["Pd", "8g", 0, 0.5, 0.122], ["Zn", "2b", 0, 0, 0.5]], "relaxed_in": "r²SCAN", "starting_structure": "a calculated one from the Alexandria database"}, "values": {"plasma_frequency_eV": 7.06, "rms_fermi_velocity_1e5_m_per_s": 9.87, "resistivity_times_mean_free_path_1e-16_ohm_m2": 10.1, "lowest_plasma_frequency_eV": 5.54, "highest_plasma_frequency_eV": 7.71, "resistivity_times_mean_free_path_along_best_axis_1e-16_ohm_m2": 8.33, "resistivity_times_mean_free_path_along_worst_axis_1e-16_ohm_m2": 17.7}, "ground_state": {"method": "r²SCAN", "program": "dft", "energy_above_hull_meV_per_atom": 7, "magnetic_order": "none"}, "notes_on_the_results": {"notes": ["The plasma frequency is 7.71 eV in the ab plane and 5.54 along c, with a root mean square of 7.06. On their own k-mesh, these sums have 0.30 states per eV and atom at the Fermi level.", "The resistivity times λ is 8.33 × 10⁻¹⁶ Ω m² in the ab plane and 17.7 along c, with a harmonic mean of 10.1."]}, "run_times": {"this_property": ["r²SCAN single point with band energies, 2 runs (8 atoms, 400 k-points): 18 s (bands at 65 k-points) and 25 s (bands at 161 k-points) on 4 vCPUs (AMD EPYC).", "r²SCAN single point with band energies, 8 runs (8 atoms, 400 k-points): from 7 s (bands at 320 k-points) to 20 s (bands at 1,308 k-points) on 16 vCPUs (AMD EPYC), summing to 1.7 min.", "BoltzTraP2, band interpolation and Boltzmann transport, 5 runs (8 atoms, 6 bands): from 13 s (65 irreducible k-points) to 74 s (2,616 irreducible k-points) on 4 vCPUs (AMD EPYC), summing to 2.4 min.", "Together these used 40 vCPU-minutes."]}}